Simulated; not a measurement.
{"formula": "Y3Co2Al3", "space_group": "Pnma", "property": "altermagnetism and spin splitting", "method": {"name": "r²SCAN", "program": "dft", "known_error": "Its classing of a given order agreed with a second analysis for all 137 antiferromagnets in our tests, so it is as sure as the calculated order and structure."}, "notes": ["The remaining notes are on the crystal's structure and ground state.", "r²SCAN puts the magnetic metals Cr, Fe and Co too low in energy beside many of their compounds, so one that has been made can seem unstable, most of all where that element is among its competing phases.", "r²SCAN can give a metal moments that are too large, or that the real one lacks, and can choose the wrong order."], "structure": {"cell": {"a": 7.506, "b": 14.847, "c": 5.769}, "sites": [["Y", "4c", 0.1745, 0.25, 0.1353], ["Y", "8d", 0.0353, 0.1077, 0.6141], ["Co", "8d", 0.1309, 0.605, 0.8796], ["Al", "4c", 0.3291, 0.25, 0.6141], ["Al", "8d", 0.1646, 0.0365, 0.1044]], "relaxed_in": "r²SCAN", "starting_structure": "a calculated one from the Alexandria database"}, "values": {"is_altermagnet": false, "largest_spin_moment_within_a_sphere_μB": 1.11, "best_other_order_less_best_altermagnet_meV_per_magnetic_atom": -21}, "ground_state": {"method": "r²SCAN", "program": "dft", "energy_above_hull_meV_per_atom": 53, "magnetic_order": "antiferromagnetic"}, "notes_on_the_results": {"notes": ["In the calculated order, spins are opposed in all of the Co–Co pairs at 3.94 Å and in all at 4.04 Å. The real crystal's pattern can be another.", "It isn't an altermagnet, since an inversion takes one spin's atoms to the other's, which makes the two spins' bands the same at every k-point. Of the orders that were searched, the best altermagnet lies 21 meV per Co higher. That compares the best order of each sort on the structure and k-points of the search's rougher runs, and so leaves out what each gains by relaxing."]}}